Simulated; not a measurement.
{"material": "amorphous Si₅₂Al₃₅Y₁₃ oxynitride with 15% N", "family": "silicate glasses and oxynitrides", "design": {"base": "Si", "second": "Y", "second_percent": 13, "third": "Al", "third_percent": 35, "fourth": null, "fourth_percent": 0, "nitrogen": 15}, "nominal_atomic_percent": {"Al": 13.27, "N": 9.31, "O": 52.77, "Si": 19.72, "Y": 4.93}, "method": "One cell of this glass, which learned potentials quenched from the melt and DFT then relaxed. One cell's values scatter about the glass's. Springs kept the hot anions from pairing. So fast a quench leaves more disorder than a real glass has, and the composition may really crystallise or unmix. VASP then calculated the cells in r²SCAN+rVV10 at one k-point, without spin. A cell counts as relaxed if no force is over 0.15 eV/Å. A learned potential proposes how the ions follow a strain or a field, and directions in which it slides are pinned. That can leave one cell's modulus a fifth too high. The moduli are Voigt's averages, an upper bound. Neighbours are counted within 1.32 times the cation's usual distance to its three nearest anions, and their means are over the cations. The mean bond length averages each kind of bond's median. The formation energy is from the elements' crystals and molecules, whose runs had their own cutoff and k-meshes, with no correction. The electrons' responses are plain r²SCAN's. The spectrum is of independent electrons on a finer mesh, with the empty bands raised by HSE06's shift. Tauc's line is fitted where α is 30,000 to 200,000 per cm, and no gap is given where it ends well below the cells' lowest transitions. The index is at 633 nm, from ε∞ in a finite field, with that spectrum's dispersion.", "check_against_measurements": {"summary": "Against measurements on dense films and bulk glasses of oxides and oxynitrides, this method's mean error, and its root-mean-square error in a change, were: density 1% low and 5% (45 cases); Young's modulus 18% low and 21% (29 cases); index 1% high and 3% (34 cases); dielectric constant κ 3% low and 37% (76 cases); Tauc gap 13% low and 23% (31 cases, and 1 with no value). Over amorphous materials of all sorts, they were 1% high and 2% for 50 bond lengths, and 1% high and 13% for 53 coordination numbers. No formation energy or thermal conductivity was compared.", "properties": {"density": {"bar": "met", "least_change_taken_as_resolved": "12%"}, "Young's modulus": {"bar": "missed, with an error in a change of 21% (23% among films), against a bar of 11% and 64% for predicting no change", "least_change_taken_as_resolved": "26%"}, "refractive index": {"bar": "missed, with an error in a change of 4.1% among films, against a bar of 3.5% and 19% for predicting no change", "least_change_taken_as_resolved": "7%"}, "dielectric constant κ": {"bar": "missed, with an error in a change of 37% (45% among films), against a bar of 15% and 90% for predicting no change", "least_change_taken_as_resolved": "57%"}, "Tauc gap": {"bar": "missed, with an error in a change of 23%, against a bar of 9% and 39% for predicting no change", "least_change_taken_as_resolved": "26%"}, "mean bond length": {"bar": "missed, with an error in a change of 2.7% among films, against a bar of 2% and 22% for predicting no change", "least_change_taken_as_resolved": "4%"}, "mean coordination number": {"bar": "missed, with an error in a change of 13% (15% among films), against a bar of 10% and 69% for predicting no change", "least_change_taken_as_resolved": "17%"}}}, "atoms_in_the_cell": {"Al": 13, "N": 10, "O": 54, "Si": 21, "Y": 5}, "density_g_per_cm3": 3.101, "youngs_modulus_gpa": 114.865, "mean_coordination": 4.385, "mean_bond_length_angstrom": 1.836, "formation_energy_ev_per_atom": -2.843, "static_dielectric_constant": 7.692, "refractive_index": 1.695, "tauc_gap_ev": 5.756, "bulk_modulus_gpa": 74.772, "shear_modulus_gpa": 46.169, "electronic_dielectric_constant": 2.824, "hse06_gap_between_levels_at_gamma_ev": 4.693, "failures": [], "structure_from_the_learned_potential": {"cubic_cell_side_angstrom": 10.875, "positions_angstrom": {"Al": [[5.825, 2.159, 0.885], [8.787, 4.783, 4.284], [7.101, 3.686, 6.138], [5.751, 9.009, 9.394], [0.935, 9.63, 4.245], [0.363, 1.696, 3.345], [1.54, 10.426, 0.726], [7.126, 0.104, 2.619], [4.358, 7.342, 6.944], [7.547, 0.537, 5.363], [2.039, 4.622, 3.481], [0.239, 6.923, 3.351], [1.637, 5.728, 0.824]], "N": [[5.217, 3.28, 2.158], [5.218, 2.137, 8.539], [9.618, 6.79, 8.945], [2.545, 9.483, 7.458], [9.038, 0.686, 6.376], [2.569, 3.215, 9.716], [4.234, 7.879, 8.883], [7.529, 1.601, 1.317], [2.023, 9.856, 9.909], [4.61, 8.773, 5.691]], "O": [[0.893, 5.032, 8.615], [7.267, 3.875, 7.902], [10.688, 9.693, 5.571], [1.304, 7.797, 4.552], [2.998, 6.496, 0.129], [5.063, 8.705, 2.862], [1.185, 5.237, 4.903], [1.642, 3.984, 1.112], [5.809, 6.425, 6.861], [5.764, 10.371, 8.245], [4.312, 1.53, 0.089], [9.871, 2.119, 2.333], [9.703, 6.022, 3.628], [8.117, 7.735, 6.733], [7.771, 1.365, 3.796], [6.715, 10.122, 4.359], [3.68, 5.34, 8.726], [6.668, 7.474, 4.54], [7.362, 8.353, 9.219], [8.109, 2.071, 9.397], [2.421, 10.455, 4.948], [9.552, 9.386, 8.046], [9.089, 7.851, 0.707], [10.301, 3.007, 7.376], [1.736, 2.817, 3.405], [8.472, 5.301, 10.86], [5.553, 6.193, 10.603], [1.5, 7.463, 8.986], [8.428, 9.989, 2.004], [4.159, 0.527, 6.43], [2.587, 3.623, 7.018], [3.727, 4.724, 3.814], [10.684, 2.775, 10.368], [5.951, 3.794, 4.896], [0.454, 0.326, 7.771], [6.518, 1.5, 6.401], [8.742, 3.209, 5.328], [4.078, 2.119, 4.255], [3.092, 10.104, 1.624], [1.593, 1.376, 0.699], [5.403, 0.229, 2.106], [0.248, 6.811, 6.746], [2.864, 6.641, 6.472], [10.682, 8.559, 2.747], [0.935, 0.09, 2.969], [2.866, 1.081, 8.515], [7.825, 5.374, 5.65], [1.519, 6.058, 2.519], [0.097, 6.115, 0.193], [10.611, 10.1, 0.626], [0.17, 1.894, 5.095], [6.251, 3.441, 10.51], [5.31, 9.286, 0.199], [8.039, 3.991, 2.86]], "Si": [[2.647, 8.587, 8.931], [1.849, 10.716, 8.451], [2.432, 4.335, 8.423], [9.806, 2.184, 6.123], [1.492, 6.606, 5.699], [5.693, 8.773, 4.382], [10.146, 10.384, 6.893], [9.688, 9.094, 1.567], [4.152, 6.399, 9.89], [8.593, 8.078, 8.244], [5.426, 0.839, 7.434], [1.363, 2.858, 0.004], [3.779, 2.019, 9.494], [0.36, 6.587, 8.332], [7.07, 6.78, 5.964], [8.276, 2.41, 2.605], [4.677, 9.684, 1.596], [4.824, 3.531, 3.792], [9.489, 6.55, 10.702], [3.45, 9.927, 6.087], [6.695, 2.852, 9.057]], "Y": [[2.442, 2.046, 5.684], [9.331, 1.099, 0.104], [3.344, 1.515, 2.277], [9.478, 4.018, 8.979], [6.561, 5.034, 1.124]]}}, "structure_relaxed_by_dft": {"cubic_cell_side_angstrom": 10.856, "positions_angstrom": {"Al": [[5.818, 2.172, 0.878], [8.777, 4.761, 4.263], [7.088, 3.655, 6.121], [5.739, 9.003, 9.368], [0.945, 9.597, 4.22], [0.371, 1.666, 3.314], [1.508, 10.413, 0.771], [7.095, 0.093, 2.624], [4.346, 7.3, 6.94], [7.518, 0.538, 5.355], [2.018, 4.602, 3.443], [0.235, 6.907, 3.347], [1.65, 5.743, 0.825]], "N": [[5.203, 3.276, 2.157], [5.196, 2.164, 8.519], [9.603, 6.783, 8.93], [2.535, 9.495, 7.457], [9.007, 0.679, 6.379], [2.563, 3.221, 9.713], [4.227, 7.88, 8.863], [7.504, 1.569, 1.31], [1.989, 9.848, 9.912], [4.587, 8.737, 5.695]], "O": [[0.901, 5.022, 8.599], [7.258, 3.891, 7.881], [10.685, 9.686, 5.55], [1.307, 7.776, 4.547], [3.008, 6.516, 0.131], [5.052, 8.66, 2.861], [1.154, 5.214, 4.87], [1.64, 4.001, 1.131], [5.812, 6.409, 6.865], [5.77, 10.382, 8.239], [4.32, 1.522, 0.094], [9.852, 2.081, 2.318], [9.668, 6.016, 3.59], [8.12, 7.723, 6.707], [7.747, 1.351, 3.789], [6.671, 10.103, 4.379], [3.698, 5.332, 8.721], [6.651, 7.442, 4.532], [7.347, 8.344, 9.186], [8.091, 2.081, 9.371], [2.424, 10.435, 4.921], [9.556, 9.362, 8.034], [9.057, 7.829, 0.706], [10.301, 3.006, 7.338], [1.729, 2.797, 3.39], [8.479, 5.269, 10.835], [5.567, 6.202, 10.582], [1.502, 7.453, 8.964], [8.374, 9.909, 2.067], [4.159, 0.53, 6.413], [2.614, 3.621, 7.006], [3.696, 4.717, 3.819], [10.666, 2.79, 10.354], [5.946, 3.829, 4.875], [0.444, 0.351, 7.756], [6.508, 1.548, 6.387], [8.73, 3.189, 5.303], [4.077, 2.12, 4.262], [3.08, 10.056, 1.623], [1.595, 1.383, 0.706], [5.377, 0.21, 2.127], [0.237, 6.787, 6.727], [2.847, 6.606, 6.478], [10.675, 8.54, 2.735], [0.95, 0.06, 2.92], [2.863, 1.084, 8.513], [7.833, 5.353, 5.639], [1.528, 6.073, 2.515], [0.115, 6.127, 0.183], [10.548, 10.093, 0.634], [0.166, 1.848, 5.067], [6.244, 3.454, 10.494], [5.315, 9.276, 0.198], [8.036, 3.967, 2.837]], "Si": [[2.633, 8.591, 8.926], [1.83, 10.712, 8.454], [2.441, 4.333, 8.413], [9.79, 2.165, 6.097], [1.484, 6.573, 5.684], [5.671, 8.741, 4.389], [10.131, 10.366, 6.875], [9.648, 9.07, 1.58], [4.163, 6.408, 9.871], [8.59, 8.059, 8.223], [5.413, 0.864, 7.421], [1.361, 2.867, 0.023], [3.771, 2.026, 9.49], [0.36, 6.576, 8.315], [7.072, 6.752, 5.955], [8.259, 2.382, 2.591], [4.663, 9.647, 1.6], [4.809, 3.541, 3.787], [9.479, 6.534, 10.682], [3.44, 9.909, 6.079], [6.68, 2.872, 9.035]], "Y": [[2.425, 2.046, 5.675], [9.314, 1.108, 0.077], [3.362, 1.493, 2.295], [9.47, 4.012, 8.943], [6.57, 5.045, 1.125]]}}, "run_times": ["melt and quench on the learned potential PET-MAD-S 1.6 (with VASP's single points, to correct its pressure), 6 runs (100 to 103 atoms): 6,381 to 6,758 s each on 4 vCPUs (AMD EPYC).", "r²SCAN+rVV10 relaxation in VASP, 6 runs (100 to 103 atoms): 355 to 1,096 s each on 16 vCPUs (AMD EPYC).", "r²SCAN response to a field in VASP, 4 runs (100 to 103 atoms): 584 to 1,401 s each on 16 vCPUs (AMD EPYC, Intel Xeon).", "r²SCAN+rVV10 force constants in VASP, 4 runs (100 to 103 atoms): 344 to 626 s each on 16 vCPUs (AMD EPYC, Intel Xeon).", "r²SCAN+rVV10 elastic constants in VASP, 6 runs (100 to 103 atoms): 614 to 888 s each on 16 vCPUs (AMD EPYC, Intel Xeon).", "HSE06 levels in VASP, 4 runs (100 to 103 atoms): 163 to 187 s each on 16 vCPUs (AMD EPYC).", "r²SCAN optical spectrum in VASP, 4 runs (100 to 103 atoms): 321 to 835 s each on 16 vCPUs (AMD EPYC, Intel Xeon)."]}